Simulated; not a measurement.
{"step": "NH3* → NH2* + H*", "covered_by": "C*, 10 in the cell, or 9.0 a nm²", "face": "Mo(321)", "about": "Part of a network of reactions for the thermal atomic layer deposition of Mo on itself. The slab was cut from the crystal at rev-vdW-DF2's lattice (a = 3.149 Å), and is 8.2 Å thick, with its lowest 45% of atoms held. It has narrow (110) terraces, between close-packed steps. In rev-vdW-DF2's tests of this slab with Cl, CO and an adatom, a finer k-mesh than the energies' moved an energy of adsorption by up to 0.02 eV (0.9%), a wider cell (where the site was the same) by 0.010 eV (0.5%), and more held layers by 0.007 eV (0.4%), where the percentages are of those energies' mean size.", "method": "Plane-wave PAW DFT in our DFT code. rev-vdW-DF2 made the structures and vibrations, from starts that learned potentials proposed, and r²SCAN+rVV10, optB88-vdW and RPBE are single points on those structures. optB88-vdW is close kin to rev-vdW-DF2, so their agreement shows little. RPBE has no dispersion, so it binds large fragments too weakly, to the slab and to each other. A star marks what is adsorbed. Energies are electronic, with no zero-point energy unless they say so. PET-MAD ran with D3 dispersion. The slab is Mo66, with its lowest 30 atoms held, in a cell of 1.11 nm² by 25 Å, with a dipole correction. Its k-mesh is 2×2 shifted for structures and 3×3 for energies, which are extrapolated from a Gaussian smearing of 0.2 eV. Each energy had a search for lower electronic states. rev-vdW-DF2's also tested for a magnet, and the other methods have spin only where it found one. In a bond or a structure the slab's atoms are marked (s) and the layer's (l), and z is from the slab's highest atom under the layer alone. Atoms count as bonded within 1.22 times the sum of their covalent radii plus 0.1 Å, and hollows of different stacking aren't told apart. Wavenumbers are with the slab held still, so by the reduced mass the stretch of a bond to one of its atoms is too low, by up to about half where that atom is much the lighter. The layer is held still too, so the stretch of a heavy atom's bond to one of its light atoms can be several times too low. The layer's copies are spectators, and whatever the equation names is added to them. Every structure has that same count, which stay whole on the slab but are arranged anew, and its energy is taken against the layer alone, as its own search arranged it, which needn't be the lowest way. What is added can squeeze the spectators into the rest of a small cell, which can cost more than on a wide face at this coverage. Only a metal atom that is added, bare or in a complex, may bond to spectators, and not if one of its ligands is their like. Any other bond to one counts as another species, and so as another step. Whether such a layer would form, or last at a process's temperature, isn't tested here. Each reactant and product is at its lowest found, in a cell of its own with the whole layer.", "the_layer_alone_in_rev-vdW-DF2": {"copies_by_their_bonds": {"C to 5 Mo": 8, "C to 4 Mo": 2}, "it_rebuilds_the_face": "It moves atoms of the slab by up to about 1.4 Å."}, "search": "The learned potential PET-MAD began 18 scans and 40 guesses with the bonds half made, tried tops in 64 further arrangements of the spectators, and refined the lowest. DFT tried 2 of its lowest paths, and a lower one may exist. Moves between sites, of the spectators too, are taken to be faster than the step.", "known_errors": ["Against 15 barriers of small molecules on Ru, Rh, Ir and NiAl, derived from measurements (three are those of functionals that match molecular beams, one of them RPBE), the mean absolute error was 0.41 eV (46% of the mean size) in rev-vdW-DF2, 0.50 (55%) in r²SCAN+rVV10, 0.35 (39%) in optB88-vdW and 0.16 (18%) in RPBE. On average rev-vdW-DF2 put the 7 from the gas 0.56 eV (77%) too low, the 5 splittings on the surface 0.29 eV (31%) too low and the 3 recombinations 0.28 eV (22%) too high. In rev-vdW-DF2, 29 differences between them of over 0.2 eV (0.87 on average) were 58% off, and 86% had the right sign. So rev-vdW-DF2 missed our pass mark (0.2 eV and 25%, with differences under 50% off and 85% right in sign). RPBE met it. Trends between faces are barely tested. No measured case had a halogen, a precursor or a large ligand, or was on Mo or a silicide.", "That check is of clean faces. Among spectators only two values were checked, water's binding among O on Ru and CO's barrier to burning among O on Rh (with 0.44 of a layer, against the measured 0.5), and the mean absolute error was 0.18 eV (20% of the mean size) in rev-vdW-DF2, 0.33 (37%) in r²SCAN+rVV10, 0.18 (21%) in optB88-vdW and 0.27 (30%) in RPBE. These are too few for a pass.", "A lower arrangement may exist. A fragment that is no step's reactant has seldom had such a start.", "Of 161 random states and tops on covered faces, a search twice as long from another seed found one lower by over 0.1 eV for 29 (18%), by 1.12 eV at most, and only a higher one for 25. It found one for 1 of the 2 that had none.", "In 14 random cases with no spin in the narrower cells, VASP's r²SCAN+rVV10 gave the saddles' heights over their two ends within 0.008 eV of this program's on average (1.0% of their mean size), and 0.04 eV at worst."], "outcome": "The top is a saddle that was converged on DFT's forces, with a negative curvature along its mode. DFT relaxations from its two sides gave the structures before and after it. Those could stop at 0.05 eV/Å, so either may be a shelf and no true minimum.", "top_above_the_reactants_eV": {"covered": {"rev-vdW-DF2": 0.91, "r²SCAN+rVV10": 0.98, "optB88-vdW": 0.99, "RPBE": 1.14, "range": "0.23 eV, 23% of their mean size (0.08 eV without RPBE)"}, "clean": {"rev-vdW-DF2": 0.65, "r²SCAN+rVV10": 0.62, "optB88-vdW": 0.68, "RPBE": 0.74}}, "top_above_the_free_molecule_eV": {"covered": {"rev-vdW-DF2": -0.42, "r²SCAN+rVV10": -0.45, "optB88-vdW": -0.37, "RPBE": 0.25, "range": "0.70 eV, 188% of their mean size (0.08 eV without RPBE)", "signs": "differ, but only by RPBE's"}, "clean": {"rev-vdW-DF2": -0.54, "r²SCAN+rVV10": -0.67, "optB88-vdW": -0.51, "RPBE": -0.02}}, "top_above_the_products_eV": {"covered": {"rev-vdW-DF2": 1.54, "r²SCAN+rVV10": 1.69, "optB88-vdW": 1.53, "RPBE": 1.52, "range": "0.17 eV, 11% of their mean size (0.16 eV without RPBE)"}, "clean": {"rev-vdW-DF2": 1.95, "r²SCAN+rVV10": 2.09, "optB88-vdW": 1.99, "RPBE": 1.98}}, "reaction_energy_eV": {"covered": {"rev-vdW-DF2": -0.62, "r²SCAN+rVV10": -0.71, "optB88-vdW": -0.54, "RPBE": -0.38, "range": "0.33 eV, 59% of their mean size (0.17 eV without RPBE)", "signs": "agree"}, "clean": {"rev-vdW-DF2": -1.3, "r²SCAN+rVV10": -1.47, "optB88-vdW": -1.31, "RPBE": -1.24}}, "rise_of_the_top_from_the_clean_face_eV": {"rev-vdW-DF2": 0.12, "r²SCAN+rVV10": 0.22, "optB88-vdW": 0.14, "RPBE": 0.27, "range": "0.15 eV, 80% of their mean size (0.10 eV without RPBE)", "signs": "agree"}, "rates": {"about": "By transition-state theory, at kT/h over the highest in free energy of the top and the two sides, with no tunnelling, diffusion or count of equivalent paths. Where two fragments meet, a constant is per site, and is to be multiplied by both coverages. The adsorbate's atoms vibrate harmonically on a rigid slab, with imaginary modes and those under 50 cm⁻¹ raised to that, which understates the entropy of what is loosely bound. They leave out the layer's own vibrations and the entropy of its arrangements.", "°C": [200, 300, 400], "forward": {"rev-vdW-DF2_zero_point_change_to_the_top_eV": -0.18, "rev-vdW-DF2_prefactor_over_the_top_at_300_°C_per_s": "9.3e+11", "log10_rate_constant_per_s": {"rev-vdW-DF2": [4.1, 5.5, 6.5], "r²SCAN+rVV10": [3.4, 4.9, 6.0], "optB88-vdW": [3.3, 4.8, 5.9], "RPBE": [1.8, 3.6, 4.8], "range": [2.3, 1.9, 1.7], "range_without_RPBE": [0.8, 0.7, 0.6]}}, "backward": {"rev-vdW-DF2_zero_point_change_to_the_top_eV": -0.04, "rev-vdW-DF2_prefactor_over_the_top_at_300_°C_per_s": "1.1e+13", "log10_rate_constant_per_s": {"rev-vdW-DF2": [-3.0, -0.1, 1.9], "r²SCAN+rVV10": [-4.6, -1.5, 0.7], "optB88-vdW": [-2.9, -0.1, 1.9], "RPBE": [-2.8, 0.0, 2.0], "range": [1.8, 1.5, 1.3], "range_without_RPBE": [1.7, 1.4, 1.2]}}, "from_the_gas": {"about": "Of an ideal gas that is trapped at every collision, and then either leaves or takes this step, on 15 sites a nm². It assumes a free way to where the path begins, which may be a ready hole in the layer, so the real chance may be orders of magnitude lower.", "collisions_per_site_and_s_at_10_Pa": [20000.0, 18000.0, 16000.0], "log10_chance_per_collision_if_the_way_in_is_free": {"rev-vdW-DF2": [0.0, 0.0, -0.2], "r²SCAN+rVV10": [0.0, 0.0, -0.1], "optB88-vdW": [0.0, -0.1, -0.3], "RPBE": [-5.4, -5.0, -4.7], "range": [5.4, 5.0, 4.6], "range_without_RPBE": [0.0, 0.1, 0.2]}}}, "in_rev-vdW-DF2": {"apart": {"NH3*": "N to 1 Mo", "H*": "H to 2 Mo", "NH2*": "N to 2 Mo"}, "along_the_path": {"before": {"eV_against_the_top_on_the_structures_mesh": -0.86, "parting_N1–H3_Å": 1.02, "bonded": "N to 1 Mo"}, "top": {"eV_against_the_top_on_the_structures_mesh": 0.0, "parting_N1–H3_Å": 1.34, "bonded": "N to 2 Mo; H to 1 Mo"}, "after": {"eV_against_the_top_on_the_structures_mesh": -1.39, "parting_N1–H3_Å": 2.46, "bonded": "N to 2 Mo; H to 3 Mo"}}, "at_the_top": {"bonds_to_the_slab_Å": {"N1–Mo(s)": [2.25, 2.37], "H3–Mo(s)": [1.93]}, "own_bonds_Å": {"N1–H2": 1.03, "N1–H3": 1.34, "N1–H4": 1.03}, "bader_charge_e": -0.29, "bader_charges_e": {"N1": -1.1, "H2": 0.37, "H3": 0.05, "H4": 0.39}, "work_function_eV": {"the_layer_alone": 4.59, "with_it": 4.06}, "wavenumbers_cm-1": "1253i 193 256 405 508 635 838 1001 1421 1559 3316 3407", "to_the_nearest_spectators_Å": ["N1–C(l) 2.80", "H3–C(l) 2.86", "N1–C(l) 2.95"], "structure_Å": "N1 0.00 0.00 1.56; H2 0.74 -0.23 2.24; H3 -0.52 -1.04 0.89; H4 -0.89 0.10 2.07; Mo(s) 0.15 1.75 0.16; Mo(s) 0.92 -0.99 -0.39; C(l) -1.86 0.86 -0.35; C(l) 1.12 -3.07 -0.27; C(l) 2.10 0.90 -0.30"}}, "doubts": ["The barrier to getting through the layer from the gas has no estimate here, and may be what limits this step."], "notes_on_the_results": {"doubts": ["NH3*, with the layer, moves an atom of the slab by about 1.52 Å, so it doesn't simply lie on the face as that was cut.", "H*, with the layer, moves an atom of the slab by about 1.39 Å, so it doesn't simply lie on the face as that was cut.", "NH2*, with the layer, moves an atom of the slab by about 1.89 Å, so it doesn't simply lie on the face as that was cut.", "The top, with the layer, moves an atom of the slab by about 1.53 Å, so it doesn't simply lie on the face as that was cut."]}, "run_times": ["a search for a fragment's layers with the learned potential PET-MAD (84 atoms): 1,923 s on 16 vCPUs (AMD EPYC).", "anneals by molecular dynamics, and relaxations with a learned potential, and not DFT (76 atoms): 107 s on one shared H100.", "relaxations with a learned potential, and not DFT (76 atoms): 2 s on one shared H100.", "rev-vdW-DF2 relaxation of a slab in our DFT code, 5 runs (76 atoms): 81 to 97 s each on 16 vCPUs (AMD EPYC).", "rev-vdW-DF2 single point on a slab in our DFT code, with a search for lower electronic states, 4 runs (76 to 80 atoms): 32 to 352 s each on 16 vCPUs (AMD EPYC, Intel Xeon).", "a search for a fragment's poses with the learned potential PET-MAD (70 atoms): 137 s on 16 vCPUs (AMD EPYC).", "a search for a step's saddles with the learned potential PET-MAD, 2 runs (70 to 80 atoms): 493 to 1,187 s each on 16 vCPUs (AMD EPYC, Intel Xeon).", "a search for a fragment's poses among spectators with the learned potential PET-MAD (80 atoms): 534 s on 16 vCPUs (AMD EPYC).", "rev-vdW-DF2 search for a saddle and its ends in our DFT code, with the learned potential PET-MAD choosing the steps (80 atoms): 667 s on 16 vCPUs (AMD EPYC).", "r²SCAN+rVV10 single point on a slab in our DFT code, with a search for lower electronic states, 2 runs (76 to 80 atoms): 156 to 171 s each on 16 vCPUs (AMD EPYC).", "optB88-vdW single point on a slab in our DFT code, with a search for lower electronic states, 2 runs (76 to 80 atoms): 133 to 251 s each on 16 vCPUs (Intel Xeon).", "RPBE single point on a slab in our DFT code, with a search for lower electronic states, 2 runs (76 to 80 atoms): 77 to 89 s each on 16 vCPUs (Intel Xeon).", "rev-vdW-DF2 force constants of an adsorbate by finite differences in our DFT code (80 atoms): 513 s on 16 vCPUs (AMD EPYC)."]}